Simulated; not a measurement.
{"formula": "Fe4ZnGa11", "space_group": "P2/m", "property": "magnetic ground state among collinear orders", "method": {"name": "r²SCAN", "program": "dft", "known_error": "On insulators without a U in our tests, it told rightly whether a magnet has a net moment or is an antiferromagnet in 124 of 135, missed measured ordered moments by 0.4 μB on average, and gave an order to 9 of 22 that really have none. Its competing phases and elements may have used any of our builds. Put on one zero, their energies agreed within 0.13 meV per atom in nine of ten, but about one magnetic run in fifty ended in another state."}, "notes": ["The moments are spins alone, and a site's is that within a sphere whose radius is about 0.4 of its atom's shortest bond.", "A label such as Fe1 counts that element's sites, in the structure's order.", "r²SCAN puts the magnetic metals Cr, Fe and Co too low in energy beside many of their compounds, so one that has been made can seem unstable, most of all where that element is among its competing phases."], "caution": "Some of these results are doubtful; see the notes after them.", "values": {"magnetic_order": "antiferromagnetic", "kind_of_order_is_decided_in_this_method": false, "net_moment_μB_per_formula_unit": 0.0, "site_moments_μB": {"Fe1": [1.22, -1.22], "Fe2": [0.87, -0.87]}, "list_of_orders": [{"order": "the ground state's order (spins opposed in none of the Fe1–Fe1 pairs at 2.57 Å, all of the Fe2–Fe2 pairs at 2.76 Å, all of the Fe1–Fe2 pairs at 4.62 Å, all of the Fe2–Fe2 pairs at 4.65 Å, none at 4.67 Å, all of the Fe1–Fe1 pairs at 4.87 Å and none at 6.48 Å)", "energy_meV_per_magnetic_atom": -0.5}, {"order": "spins opposed in none of the Fe1–Fe1 pairs at 2.57 Å, all of the Fe2–Fe2 pairs at 2.76 Å, all of the Fe1–Fe2 pairs at 4.62 Å, none of the Fe2–Fe2 pairs at 4.65 Å, all at 4.67 Å, none of the Fe1–Fe1 pairs at 4.87 Å and none at 6.48 Å", "energy_meV_per_magnetic_atom": 0.0}, {"order": "spins opposed in none of the Fe1–Fe1 pairs at 2.57 Å, none of the Fe2–Fe2 pairs at 2.76 Å, all of the Fe1–Fe2 pairs at 4.62 Å, none of the Fe2–Fe2 pairs at 4.65 Å, none at 4.67 Å, none of the Fe1–Fe1 pairs at 4.87 Å and none at 6.48 Å", "energy_meV_per_magnetic_atom": 0}, {"order": "spins opposed in all of the Fe1–Fe1 pairs at 2.57 Å, none of the Fe2–Fe2 pairs at 2.76 Å, all of the Fe1–Fe2 pairs at 4.62 Å, all of the Fe2–Fe2 pairs at 4.65 Å, none at 4.67 Å, all of the Fe1–Fe1 pairs at 4.87 Å and none at 6.48 Å", "energy_meV_per_magnetic_atom": 54}]}, "structure": {"cell": {"a": 6.184, "b": 6.482, "c": 6.251, "beta": 91.29}, "sites": [["Fe", "2m", 0.1523, 0, 0.6431], ["Fe", "2n", 0.3453, 0.5, 0.1558], ["Zn", "1a", 0, 0, 0], ["Ga", "1b", 0, 0.5, 0], ["Ga", "1g", 0.5, 0, 0.5], ["Ga", "1h", 0.5, 0.5, 0.5], ["Ga", "4o", 0.1517, 0.2411, 0.337], ["Ga", "4o", 0.3399, 0.2626, 0.8433]], "relaxed_in": "r²SCAN", "starting_structure": "a guess, made by putting other elements into another crystal's structure, and relaxing or resizing it with learned potentials"}, "ground_state": {"method": "r²SCAN", "program": "dft", "energy_above_hull_meV_per_atom": 22}, "notes_on_the_results": {"notes": ["By their coarse meshes of k-points, the list's energies can be several meV off.", "The magnetic order is undecided, since the lowest states are too close to rank with confidence. One of them has a net moment of 1.0 μB per formula unit, and the values are for another. Spins are parallel out to 2.57 Å, and opposed in all of the Fe2–Fe2 pairs at 2.76 Å.", "This is the lowest state found from 38 collinear starts. The list's distances and energies, per Fe, are from rougher runs with fewer k-points, on the structure relaxed from parallel spins. With the two compared states relaxed and with the full k-points, this state lies 0.9 meV per Fe below the state that parallel spins led to. Some spins of a parallel start turned over by themselves, so there is no relaxed parallel state to compare with. The list leaves out further states, from +8.3 up.", "Calculated moments can open a gap as narrow as this crystal's in one that is really a metal, as r²SCAN's do in TaSe₂, though a real gap may also be wider."]}}